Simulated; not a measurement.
{"series": "The intrinsic stacking fault on (1 1 1) in fcc Ir(1−x)Pt(x)", "what_changes": "the composition", "about": "These values are gathered from the members' own records, and the series may have further members that aren't given here. A pair of members is compared in the methods that have both. The methods disagree on it if two put it in opposite orders, each by more than any stated margin, and it's otherwise too close to tell if one is within that margin. Signs are counted likewise. A percentage is null where the mean size is within the margin. Agreement between methods doesn't show that they're right.", "quantities": [{"quantity": "the fault's energy, in mJ/m²", "methods_and_checks": ["r²SCAN relaxed a member in the DFT code, with plane waves and PAW, and any other functional is a single point on that structure, scaled to its own volume but for HSE06 and TASK. The changes from the pure host missed their check against six measured alloys, of Cu, Ag, Ni and Ge. All fell, as measured, but five fell too far, and the median error was 91% (19 mJ/m²). In Cu that can take the energy below zero, where the measured ones stay positive. The one semiconductor was GeSi, whose measured change is within its own error. Real alloys needn't be random."], "members": [{"member": "x = 0", "r2SCAN": 456.0, "PBEsol": 405.0, "RPBE": 373.0}, {"member": "x = 0.25", "note": "Its 3 quasirandom cells span 5.7 mJ/m².", "r2SCAN": 401.0, "PBEsol": 361.0, "RPBE": 328.0}, {"member": "x = 0.5", "note": "Its 3 quasirandom cells span 9.8 mJ/m².", "r2SCAN": 381.0, "PBEsol": 350.0, "RPBE": 309.0}], "agreement": {"margin": 3.0, "all methods": {"on_each_member's_sign": {"agree": 3, "disagree": 0}, "on_each_pair's_order": {"agree": 3, "disagree": 0}}, "PBEsol against r2SCAN": {"on_each_member's_sign": {"agree": 3, "disagree": 0}, "on_each_pair's_order": {"agree": 3, "disagree": 0}, "mean_difference": -40.7, "mean_absolute_difference_as_percent_of_the_mean_size": 9.9, "mean_absolute_difference_in_changes_between_members_as_percent_of_their_mean_size": 26.7}, "RPBE against r2SCAN": {"on_each_member's_sign": {"agree": 3, "disagree": 0}, "on_each_pair's_order": {"agree": 3, "disagree": 0}, "mean_difference": -76.0, "mean_absolute_difference_as_percent_of_the_mean_size": 18.4, "mean_absolute_difference_in_changes_between_members_as_percent_of_their_mean_size": 14.7}}}]}